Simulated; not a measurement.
{"formula": "RbKBe2Cl6", "space_group": "C2/c", "property": "orbital make-up of the electronic states", "method": {"name": "r²SCAN+rVV10, with Löwdin's projections of the states", "program": "our DFT code", "known_error": "In our tests on 61 crystals, our DFT code and VASP agreed within 0.05 eV on a centre and 1 point on a share nine times in ten, but another choice of orbitals often changes a share by 10 to 60% of itself, and typically moves a centre by 0.1 eV, or by 0.3 for an early metal's d and 0.7 for a metal's p."}, "notes": ["Our DFT code projects the states on free atoms' orbitals, made orthogonal by Löwdin's method, and our own script averages over energy, so counts and shares are approximate.", "A shell's centre is the mean energy of the middle 80% of its filled states, over all its element's atoms, and its marks are the means around their 10% and 90% points. Its count includes its share of the bonds, so a formally empty shell has one too.", "Energies are from the valence-band top, and states are counted down to −17 eV. A shell may have gaps between its marks, so its centre is a mean and needn't be a level. Weight in a distant band can pull a mark far out, and the centre too.", "The shares of the highest filled and the lowest empty state are means over any states that are degenerate with them. Those within 0.3 eV can differ, since a flatter band nearby can outweigh that state.", "These states are calculated without spin–orbit coupling, which would split Rb 4p.", "The remaining notes are on the crystal's structure and ground state.", "The gap of a halide in r²SCAN+rVV10 is typically 25 to 35% too narrow, by our tests."], "caution": "Some of these results are doubtful; see the notes after them.", "values": {"filled_shells": {"Rb 4p": {"electrons_per_atom": 6.0, "centre_eV": -8.18, "lower_mark_eV": -8.2, "upper_mark_eV": -8.1}, "K 3p": {"electrons_per_atom": 6.0, "centre_eV": -11.12, "lower_mark_eV": -11.2, "upper_mark_eV": -11.1}, "Cl 3p": {"electrons_per_atom": 5.5, "centre_eV": -1.26, "lower_mark_eV": -2.9, "upper_mark_eV": -0.3}}, "shares_within_0.3_eV_of_the_valence_band_top_percent": {"Cl 3p": 99, "the rest": 1}, "shares_within_0.3_eV_of_the_conduction_band_bottom_percent": {"Cl 3p": 3, "the rest": 97}, "shares_of_the_highest_filled_state_percent": {"Cl 3p": 99, "the rest": 1}, "shares_of_the_lowest_empty_state_percent": {"Cl 3p": 1, "the rest": 99}}, "structure": {"cell": {"a": 12.799, "b": 11.465, "c": 8.276, "beta": 110.77}, "sites": [["Rb", "4e", 0, 0.1404, 0.25], ["K", "4e", 0, 0.6052, 0.25], ["Be", "8f", 0.2379, 0.1088, 0.6769], ["Cl", "8f", 0.1121, 0.3888, 0.1554], ["Cl", "8f", 0.1555, 0.2526, 0.6218], ["Cl", "8f", 0.1741, 0.031, 0.0528]], "relaxed_in": "r²SCAN+rVV10", "starting_structure": "a calculated one from the Alexandria database"}, "ground_state": {"method": "r²SCAN+rVV10", "program": "our DFT code", "energy_above_hull_meV_per_atom": 63, "magnetic_order": "none"}, "notes_on_the_results": {"notes": ["The highest energy at which Rb 4p holds most of the states is −8.13 eV, and the next band begins 4.65 eV above that. The highest energy at which K 3p holds most of the states is −11.08 eV, and the next band begins 2.85 eV above that.", "The rest of the states lies in shells that aren't named, such as most elements' outer s, or in no orbital, as between the atoms. At the conduction-band bottom it is so large that the named shells are a poor description. Most metals' empty p shells aren't projected on, so their neighbours' counts and shares take in part of that weight."]}, "run_times": {"this_property": ["Our DFT code, r²SCAN+rVV10 single point with density of states (20 atoms, 36 k-points, 7×7×7 k-mesh for the density of states): 44 s on 16 vCPUs (Intel Xeon)."]}}